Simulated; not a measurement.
{"series": "Hf0.75Zr0.25O2 with n Sr on cation sites and n anion vacancies, in a cell of 32 formula units, stress-free", "what_changes": "the number n", "about": "These values are gathered from the members' own records, and the series may have further members that aren't given here. A pair of members is compared in the methods that have both. The methods disagree on it if two put it in opposite orders, each by more than any stated margin, and it's otherwise too close to tell if one is within that margin. Signs are counted likewise. A percentage is null where the mean size is within the margin. Agreement between methods doesn't show that they're right.", "quantities": [{"quantity": "the monoclinic (P2₁/c) phase's energy over the polar phase's, in meV per formula unit", "methods_and_checks": ["DFT, from structures that the learned potential PET-MAD proposed. Each semilocal functional has its own relaxations, and any other method is a single point on those of r²SCAN+rVV10. The nearest checks against measurements follow, for r²SCAN+rVV10. The tetragonal phase's energy over the monoclinic's at 0 K, against the heats of that change in hot HfO2 and ZrO2: 28% too high on 2 values (mark 30%); the change is 98% off. This missed our marks. Whether the dopants with which one lab found a high remanent polarisation (Y, La, Sr, Ba, Nd, Sm and Er) favour polar over monoclinic HfO2, at 6.25%, more than those with a low one (Al, Ga, In, Mg, Co and Ni): 42 of 42 pairs go the right way. This met our marks. The order within either group wasn't tested. Which way HfO2's phases move with more Y, Sr, Ba, Mg or Ce, against experiment: 5 of 6 go the right way. This met our marks. The wrong one is Mg's."], "members": [{"member": "n = 0 (Hf24Zr8O64)", "r²SCAN+rVV10": -41.5, "r²SCAN": -58.7, "PBEsol": -58.6, "LDA": -46.8, "HSE06": -67.5}, {"member": "n = 1 (Hf23Zr8SrO63)", "r²SCAN+rVV10": -28.0, "r²SCAN": -44.7, "PBEsol": -44.3, "LDA": -32.6, "HSE06": -53.7}, {"member": "n = 2 (Hf23Zr7Sr2O62)", "r²SCAN": -33.0, "PBEsol": -33.0, "LDA": -21.4, "HSE06": -42.2}]}, {"quantity": "the tetragonal (P4₂/nmc) phase's energy over the polar phase's, in meV per formula unit", "methods_and_checks": ["DFT, from structures that the learned potential PET-MAD proposed. Each semilocal functional has its own relaxations, and any other method is a single point on those of r²SCAN+rVV10. The nearest checks against measurements follow, for r²SCAN+rVV10. The tetragonal phase's energy over the monoclinic's at 0 K, against the heats of that change in hot HfO2 and ZrO2: 28% too high on 2 values (mark 30%); the change is 98% off. This missed our marks. Whether the dopants with which one lab found a high remanent polarisation (Y, La, Sr, Ba, Nd, Sm and Er) favour polar over monoclinic HfO2, at 6.25%, more than those with a low one (Al, Ga, In, Mg, Co and Ni): 42 of 42 pairs go the right way. This met our marks. The order within either group wasn't tested. Which way HfO2's phases move with more Y, Sr, Ba, Mg or Ce, against experiment: 5 of 6 go the right way. This met our marks. The wrong one is Mg's."], "members": [{"member": "n = 0 (Hf24Zr8O64)", "r²SCAN+rVV10": 67.5, "r²SCAN": 69.4, "PBEsol": 62.8, "LDA": 53.7, "HSE06": 65.6}, {"member": "n = 1 (Hf23Zr8SrO63)", "note": "Its own record lists a doubt. The cell that is listed as tetragonal is so only on average. It has distorted with the cell's own period, and only 33% of the Hf and Zr that could have eight bonds keep them. An undistorted tetragonal phase would lie higher.", "r²SCAN+rVV10": 32.5, "r²SCAN": 34.7, "PBEsol": 29.6, "LDA": 21.9, "HSE06": 33.6}, {"member": "n = 2 (Hf23Zr7Sr2O62)", "note": "Its own record lists a doubt. The cell that is listed as tetragonal is so only on average. It has distorted with the cell's own period, and only 36% of the Hf and Zr that could have eight bonds keep them. An undistorted tetragonal phase would lie higher.", "r²SCAN": -15.0, "PBEsol": -17.7, "LDA": -25.8, "HSE06": -18.7}]}, {"quantity": "the polar phase's gap, in eV", "methods_and_checks": ["DFT, from structures that the learned potential PET-MAD proposed. Each semilocal functional has its own relaxations, and any other method is a single point on those of r²SCAN+rVV10. The gap counts a defect's level. The nearest checks against measurements follow. The HSE06 gap, against a film of Hf0.5Zr0.5O2: 6% too high on 1 value (mark 10%). This met our marks."], "members": [{"member": "n = 0 (Hf24Zr8O64)", "r²SCAN+rVV10": 4.68, "r²SCAN": 4.67, "PBEsol": 4.12, "LDA": 4.14, "HSE06": 5.82}, {"member": "n = 1 (Hf23Zr8SrO63)", "r²SCAN+rVV10": 4.0, "r²SCAN": 4.05, "PBEsol": 3.55, "LDA": 3.52, "HSE06": 5.12}, {"member": "n = 2 (Hf23Zr7Sr2O62)", "r²SCAN+rVV10": 3.98, "r²SCAN": 4.02, "PBEsol": 3.52, "LDA": 3.48, "HSE06": 5.09}], "agreement": {"margin": 0.03, "all methods": {"on_each_member's_sign": {"agree": 3, "disagree": 0}, "on_each_pair's_order": {"agree": 2, "disagree": 0, "too_close_to_tell": 1}}, "r²SCAN against r²SCAN+rVV10": {"on_each_member's_sign": {"agree": 3, "disagree": 0}, "on_each_pair's_order": {"agree": 2, "disagree": 0, "too_close_to_tell": 1}, "mean_difference": 0.0267, "mean_absolute_difference_as_percent_of_the_mean_size": 0.8, "mean_absolute_difference_in_changes_between_members_as_percent_of_their_mean_size": 8.6}, "PBEsol against r²SCAN+rVV10": {"on_each_member's_sign": {"agree": 3, "disagree": 0}, "on_each_pair's_order": {"agree": 2, "disagree": 0, "too_close_to_tell": 1}, "mean_difference": -0.49, "mean_absolute_difference_as_percent_of_the_mean_size": 11.6, "mean_absolute_difference_in_changes_between_members_as_percent_of_their_mean_size": 15.7}, "LDA against r²SCAN+rVV10": {"on_each_member's_sign": {"agree": 3, "disagree": 0}, "on_each_pair's_order": {"agree": 2, "disagree": 0, "too_close_to_tell": 1}, "mean_difference": -0.507, "mean_absolute_difference_as_percent_of_the_mean_size": 12.0, "mean_absolute_difference_in_changes_between_members_as_percent_of_their_mean_size": 8.6}, "HSE06 against r²SCAN+rVV10": {"on_each_member's_sign": {"agree": 3, "disagree": 0}, "on_each_pair's_order": {"agree": 2, "disagree": 0, "too_close_to_tell": 1}, "mean_difference": 1.12, "mean_absolute_difference_as_percent_of_the_mean_size": 26.6, "mean_absolute_difference_in_changes_between_members_as_percent_of_their_mean_size": 4.3}}}, {"quantity": "the barrier to uniform reversal by the tetragonal structure, in meV per formula unit", "methods_and_checks": ["DFT, from structures that the learned potential PET-MAD proposed. Each semilocal functional has its own relaxations, and any other method is a single point on those of r²SCAN+rVV10. A barrier is its top over the starting state, so it leaves out the larger climb from any lower structure on the way. Barriers have no measured values. The nearest checks against measurements follow, for r²SCAN+rVV10. The steepest slope of a uniform reversal's energy against its polarisation, on the route where it's least, against the coercive fields along c of (111) HfO2 films with Ce, Y or Zr: 7.7 times as large on 5 values (mark 50%). This missed our marks. Films switch by nuclei and moving walls."], "members": [{"member": "n = 0 (Hf24Zr8O64)", "r²SCAN+rVV10": 73.4, "r²SCAN": 72.5, "PBEsol": 69.1, "LDA": 67.3, "HSE06": 69.7}, {"member": "n = 1 (Hf23Zr8SrO63)", "r²SCAN+rVV10": 66.2, "r²SCAN": 65.2, "PBEsol": 60.8, "LDA": 58.2, "HSE06": 60.3}, {"member": "n = 2 (Hf23Zr7Sr2O62)", "note": "Its own record lists a doubt. In LDA, the reversed state of the route by the tetragonal structure relaxed to a structure nearer to the tetragonal phase.", "r²SCAN+rVV10": 69.0, "r²SCAN": 66.4, "PBEsol": 61.4, "HSE06": 61.1}], "agreement": {"margin": 2.0, "all methods": {"on_each_member's_sign": {"agree": 3, "disagree": 0}, "on_each_pair's_order": {"agree": 2, "disagree": 0, "too_close_to_tell": 1}}, "r²SCAN against r²SCAN+rVV10": {"on_each_member's_sign": {"agree": 3, "disagree": 0}, "on_each_pair's_order": {"agree": 2, "disagree": 0, "too_close_to_tell": 1}, "mean_difference": -1.5, "mean_absolute_difference_as_percent_of_the_mean_size": 2.2, "mean_absolute_difference_in_changes_between_members_as_percent_of_their_mean_size": 23.6}, "PBEsol against r²SCAN+rVV10": {"on_each_member's_sign": {"agree": 3, "disagree": 0}, "on_each_pair's_order": {"agree": 2, "disagree": 0, "too_close_to_tell": 1}, "mean_difference": -5.77, "mean_absolute_difference_as_percent_of_the_mean_size": 8.3, "mean_absolute_difference_in_changes_between_members_as_percent_of_their_mean_size": 45.8}, "HSE06 against r²SCAN+rVV10": {"on_each_member's_sign": {"agree": 3, "disagree": 0}, "on_each_pair's_order": {"agree": 2, "disagree": 0, "too_close_to_tell": 1}, "mean_difference": -5.83, "mean_absolute_difference_as_percent_of_the_mean_size": 8.4, "mean_absolute_difference_in_changes_between_members_as_percent_of_their_mean_size": 58.3}, "LDA against r²SCAN+rVV10": {"on_each_member's_sign": {"agree": 2, "disagree": 0}, "on_each_pair's_order": {"agree": 1, "disagree": 0}, "mean_difference": -7.05, "mean_absolute_difference_as_percent_of_the_mean_size": 10.1, "mean_absolute_difference_in_changes_between_members_as_percent_of_their_mean_size": 26.4}}}, {"quantity": "the barrier to uniform reversal across the cation planes, in meV per formula unit", "methods_and_checks": ["DFT, from structures that the learned potential PET-MAD proposed. Each semilocal functional has its own relaxations, and any other method is a single point on those of r²SCAN+rVV10. A barrier is its top over the starting state, so it leaves out the larger climb from any lower structure on the way. Barriers have no measured values. The nearest checks against measurements follow, for r²SCAN+rVV10. The steepest slope of a uniform reversal's energy against its polarisation, on the route where it's least, against the coercive fields along c of (111) HfO2 films with Ce, Y or Zr: 7.7 times as large on 5 values (mark 50%). This missed our marks. Films switch by nuclei and moving walls."], "members": [{"member": "n = 0 (Hf24Zr8O64)", "r²SCAN+rVV10": 157.8, "r²SCAN": 171.6, "PBEsol": 161.3, "LDA": 157.1, "HSE06": 190.7}, {"member": "n = 1 (Hf23Zr8SrO63)", "r²SCAN+rVV10": 152.0, "r²SCAN": 163.7, "PBEsol": 154.8, "LDA": 152.0, "HSE06": 181.7}, {"member": "n = 2 (Hf23Zr7Sr2O62)", "r²SCAN+rVV10": 135.1, "r²SCAN": 144.2, "PBEsol": 135.7, "LDA": 134.7, "HSE06": 158.3}], "agreement": {"margin": 2.0, "all methods": {"on_each_member's_sign": {"agree": 3, "disagree": 0}, "on_each_pair's_order": {"agree": 3, "disagree": 0}}, "r²SCAN against r²SCAN+rVV10": {"on_each_member's_sign": {"agree": 3, "disagree": 0}, "on_each_pair's_order": {"agree": 3, "disagree": 0}, "mean_difference": 11.5, "mean_absolute_difference_as_percent_of_the_mean_size": 7.8, "mean_absolute_difference_in_changes_between_members_as_percent_of_their_mean_size": 20.7}, "PBEsol against r²SCAN+rVV10": {"on_each_member's_sign": {"agree": 3, "disagree": 0}, "on_each_pair's_order": {"agree": 3, "disagree": 0}, "mean_difference": 2.3, "mean_absolute_difference_as_percent_of_the_mean_size": 1.6, "mean_absolute_difference_in_changes_between_members_as_percent_of_their_mean_size": 12.8}, "LDA against r²SCAN+rVV10": {"on_each_member's_sign": {"agree": 3, "disagree": 0}, "on_each_pair's_order": {"agree": 3, "disagree": 0}, "mean_difference": -0.367, "mean_absolute_difference_as_percent_of_the_mean_size": 0.2, "mean_absolute_difference_in_changes_between_members_as_percent_of_their_mean_size": 3.1}, "HSE06 against r²SCAN+rVV10": {"on_each_member's_sign": {"agree": 3, "disagree": 0}, "on_each_pair's_order": {"agree": 3, "disagree": 0}, "mean_difference": 28.6, "mean_absolute_difference_as_percent_of_the_mean_size": 19.3, "mean_absolute_difference_in_changes_between_members_as_percent_of_their_mean_size": 42.7}}}, {"quantity": "the barrier on the lowest free path found, in meV per formula unit", "methods_and_checks": ["DFT, from structures that the learned potential PET-MAD proposed. Each semilocal functional has its own relaxations, and any other method is a single point on those of r²SCAN+rVV10. A barrier is its top over the starting state, so it leaves out the larger climb from any lower structure on the way. On a free path the rows of atoms needn't reverse in step, so its barrier depends on the cell's size. The main method is r²SCAN+rVV10. The other methods have only the saddle that is highest in the main one. Barriers have no measured values. The nearest checks against measurements follow, for r²SCAN+rVV10. The steepest slope of a uniform reversal's energy against its polarisation, on the route where it's least, against the coercive fields along c of (111) HfO2 films with Ce, Y or Zr: 7.7 times as large on 5 values (mark 50%). This missed our marks. Films switch by nuclei and moving walls."], "members": [{"member": "n = 0 (Hf24Zr8O64)", "r²SCAN+rVV10": 58.7, "r²SCAN": 63.3, "PBEsol": 58.1, "LDA": 57.7}, {"member": "n = 1 (Hf23Zr8SrO63)", "r²SCAN+rVV10": 51.6, "r²SCAN": 55.5, "PBEsol": 51.3, "LDA": 50.9, "HSE06": 62.5}, {"member": "n = 2 (Hf23Zr7Sr2O62)", "r²SCAN+rVV10": 21.9, "r²SCAN": 27.1, "PBEsol": 24.3, "LDA": 22.4, "HSE06": 32.8}]}, {"quantity": "the polarisation that reverses by the tetragonal structure, in μC/cm²", "methods_and_checks": ["DFT, from structures that the learned potential PET-MAD proposed. Each semilocal functional has its own relaxations, and any other method is a single point on those of r²SCAN+rVV10. The nearest checks against measurements follow, for r²SCAN+rVV10. The polarisation by the tetragonal route, against spontaneous ones inferred from Y-doped HfO2 films: 12% off on 3 values (mark 20%). This met our marks. That polarisation, against √3 times the remanent one of (111) HfO2 films with Ce, Y or Zr: 2.1 times as large on 5 values (mark 20%); the changes are 46% off; 2 of 2 go the right way. This missed our marks. A remanent value counts only the part of a film that is polar and switches."], "members": [{"member": "n = 0 (Hf24Zr8O64)", "r²SCAN+rVV10": 53.8, "r²SCAN": 52.1, "PBEsol": 54.4, "LDA": 56.7}, {"member": "n = 1 (Hf23Zr8SrO63)", "r²SCAN+rVV10": 49.1, "r²SCAN": 47.5, "PBEsol": 49.7, "LDA": 51.8}, {"member": "n = 2 (Hf23Zr7Sr2O62)", "note": "Its own record lists a doubt. In LDA, the reversed state of the route by the tetragonal structure relaxed to a structure nearer to the tetragonal phase.", "r²SCAN+rVV10": 41.8, "r²SCAN": 40.4, "PBEsol": 42.3}], "agreement": {"margin": 0.3, "all methods": {"on_each_member's_sign": {"agree": 3, "disagree": 0}, "on_each_pair's_order": {"agree": 3, "disagree": 0}}, "r²SCAN against r²SCAN+rVV10": {"on_each_member's_sign": {"agree": 3, "disagree": 0}, "on_each_pair's_order": {"agree": 3, "disagree": 0}, "mean_difference": -1.57, "mean_absolute_difference_as_percent_of_the_mean_size": 3.2, "mean_absolute_difference_in_changes_between_members_as_percent_of_their_mean_size": 2.5}, "PBEsol against r²SCAN+rVV10": {"on_each_member's_sign": {"agree": 3, "disagree": 0}, "on_each_pair's_order": {"agree": 3, "disagree": 0}, "mean_difference": 0.567, "mean_absolute_difference_as_percent_of_the_mean_size": 1.2, "mean_absolute_difference_in_changes_between_members_as_percent_of_their_mean_size": 0.8}, "LDA against r²SCAN+rVV10": {"on_each_member's_sign": {"agree": 2, "disagree": 0}, "on_each_pair's_order": {"agree": 1, "disagree": 0}, "mean_difference": 2.8, "mean_absolute_difference_as_percent_of_the_mean_size": 5.4, "mean_absolute_difference_in_changes_between_members_as_percent_of_their_mean_size": 4.3}}}, {"quantity": "the polarisation that reverses across the cation planes, in μC/cm²", "methods_and_checks": ["DFT, from structures that the learned potential PET-MAD proposed. Each semilocal functional has its own relaxations, and any other method is a single point on those of r²SCAN+rVV10. The nearest checks against measurements follow, for r²SCAN+rVV10. The polarisation by the tetragonal route, against spontaneous ones inferred from Y-doped HfO2 films: 12% off on 3 values (mark 20%). This met our marks. That polarisation, against √3 times the remanent one of (111) HfO2 films with Ce, Y or Zr: 2.1 times as large on 5 values (mark 20%); the changes are 46% off; 2 of 2 go the right way. This missed our marks. A remanent value counts only the part of a film that is polar and switches."], "members": [{"member": "n = 0 (Hf24Zr8O64)", "r²SCAN+rVV10": 67.8, "r²SCAN": 68.9, "PBEsol": 67.3, "LDA": 67.1}, {"member": "n = 1 (Hf23Zr8SrO63)", "r²SCAN+rVV10": 65.5, "r²SCAN": 66.6, "PBEsol": 65.3, "LDA": 65.1}, {"member": "n = 2 (Hf23Zr7Sr2O62)", "r²SCAN+rVV10": 62.4, "r²SCAN": 63.8, "PBEsol": 62.8, "LDA": 62.7}], "agreement": {"margin": 0.3, "all methods": {"on_each_member's_sign": {"agree": 3, "disagree": 0}, "on_each_pair's_order": {"agree": 3, "disagree": 0}}, "r²SCAN against r²SCAN+rVV10": {"on_each_member's_sign": {"agree": 3, "disagree": 0}, "on_each_pair's_order": {"agree": 3, "disagree": 0}, "mean_difference": 1.2, "mean_absolute_difference_as_percent_of_the_mean_size": 1.8, "mean_absolute_difference_in_changes_between_members_as_percent_of_their_mean_size": 5.6}, "PBEsol against r²SCAN+rVV10": {"on_each_member's_sign": {"agree": 3, "disagree": 0}, "on_each_pair's_order": {"agree": 3, "disagree": 0}, "mean_difference": -0.1, "mean_absolute_difference_as_percent_of_the_mean_size": 0.6, "mean_absolute_difference_in_changes_between_members_as_percent_of_their_mean_size": 16.7}, "LDA against r²SCAN+rVV10": {"on_each_member's_sign": {"agree": 3, "disagree": 0}, "on_each_pair's_order": {"agree": 3, "disagree": 0}, "mean_difference": -0.267, "mean_absolute_difference_as_percent_of_the_mean_size": 0.7, "mean_absolute_difference_in_changes_between_members_as_percent_of_their_mean_size": 18.5}}}]}